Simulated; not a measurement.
{"formula": "Ti3W2O12", "space_group": "Pbcn", "property": "infrared spectrum", "method": {"name": "r²SCAN, from the harmonic vibrations at Γ and the Born charges", "program": "dft", "known_error": "In our tests of r²SCAN on 200 measured infrared and Raman lines of 41 crystals, half of the frequencies were within 1.6% and nine in ten within 7%, soft ones worst, but no intensity was compared with a measurement."}, "notes": ["By symmetry, the optical modes are 25Ag + 26B1g + 25B2g + 26B3g, seen in Raman spectra alone; 25B1u + 24B2u + 25B3u, seen in infrared spectra alone; and 25Au, seen in neither.", "Only a few kinds of bond are examined in naming a mode's motion, so it may also stretch others.", "The lines are at their harmonic, transverse frequencies. Stability away from Γ wasn't calculated. Intensities are areas, averaged over directions and for a mole of the formula as it's written. A relative one has the largest as 100, and is null where symmetry forbids the line. Brackets give the direction of the field that is absorbed. Only the main shares of the kinetic energy are given.", "The values leave out spin–orbit coupling.", "The remaining notes are on the crystal's structure and ground state.", "The gap in r²SCAN is typically 20 to 30% too narrow, by our tests."], "values": {"infrared_active_lines": 74, "strongest_line_cm-1": 609, "its_intensity_km_per_mol": 10097, "total_intensity_km_per_mol": 45665, "highest_polar_longitudinal_frequency_cm-1": 1041, "lines": [{"frequency_cm-1": 43, "symmetry": "B1g", "relative_intensity": null, "raman_active": true, "kinetic_energy": "O 88%"}, {"frequency_cm-1": 49, "symmetry": "B3u (∥ a)", "relative_intensity": 0, "raman_active": false, "kinetic_energy": "W 63%, O 21%, Ti 15%"}, {"frequency_cm-1": 51, "symmetry": "B3g", "relative_intensity": null, "raman_active": true, "kinetic_energy": "O 43%, W 43%"}, {"frequency_cm-1": 51, "symmetry": "Au", "relative_intensity": null, "raman_active": false, "kinetic_energy": "W 61%, O 24%, Ti 15%"}, {"frequency_cm-1": 58, "symmetry": "Au", "relative_intensity": null, "raman_active": false, "kinetic_energy": "W 63%, O 24%"}, {"frequency_cm-1": 60, "symmetry": "B3g", "relative_intensity": null, "raman_active": true, "kinetic_energy": "O 69%, W 25%"}, {"frequency_cm-1": 63, "symmetry": "B2g", "relative_intensity": null, "raman_active": true, "kinetic_energy": "O 60%, W 34%"}, {"frequency_cm-1": 64, "symmetry": "Ag", "relative_intensity": null, "raman_active": true, "kinetic_energy": "O 71%, Ti 19%"}, {"frequency_cm-1": 65, "symmetry": "B1u (∥ c)", "relative_intensity": 0, "raman_active": false, "kinetic_energy": "W 45%, O 33%, Ti 22%"}, {"frequency_cm-1": 69, "symmetry": "B1g", "relative_intensity": null, "raman_active": true, "kinetic_energy": "W 49%, O 33%, Ti 17%"}, {"frequency_cm-1": 72, "symmetry": "B1g", "relative_intensity": null, "raman_active": true, "kinetic_energy": "O 68%, W 29%"}, {"frequency_cm-1": 73, "symmetry": "Ag", "relative_intensity": null, "raman_active": true, "kinetic_energy": "W 64%, O 29%"}, {"frequency_cm-1": 76, "symmetry": "B2g", "relative_intensity": null, "raman_active": true, "kinetic_energy": "O 45%, W 38%, Ti 16%"}, {"frequency_cm-1": 79, "symmetry": "B1u (∥ c)", "relative_intensity": 0, "raman_active": false, "kinetic_energy": "W 47%, O 36%, Ti 16%"}, {"frequency_cm-1": 79, "symmetry": "B3g", "relative_intensity": null, "raman_active": true, "kinetic_energy": "W 60%, O 26%"}, {"frequency_cm-1": 84, "symmetry": "Ag", "relative_intensity": null, "raman_active": true, "kinetic_energy": "W 71%, Ti 17%"}, {"frequency_cm-1": 85, "symmetry": "B3u (∥ a)", "relative_intensity": 0, "raman_active": false, "kinetic_energy": "O 79%, Ti 18%"}, {"frequency_cm-1": 87, "symmetry": "B2u (∥ b)", "relative_intensity": 0, "raman_active": false, "kinetic_energy": "O 71%, W 20%"}, {"frequency_cm-1": 89, "symmetry": "B3g", "relative_intensity": null, "raman_active": true, "kinetic_energy": "O 75%"}, {"frequency_cm-1": 97, "symmetry": "B2g", "relative_intensity": null, "raman_active": true, "kinetic_energy": "O 73%, W 22%"}, {"frequency_cm-1": 97, "symmetry": "B1g", "relative_intensity": null, "raman_active": true, "kinetic_energy": "W 44%, O 34%, Ti 21%"}, {"frequency_cm-1": 106, "symmetry": "B3u (∥ a)", "relative_intensity": 0, "raman_active": false, "kinetic_energy": "W 54%, O 35%"}, {"frequency_cm-1": 110, "symmetry": "Ag", "relative_intensity": null, "raman_active": true, "kinetic_energy": "O 76%, W 20%"}, {"frequency_cm-1": 112, "symmetry": "B2u (∥ b)", "relative_intensity": 0, "raman_active": false, "kinetic_energy": "W 65%, O 29%"}, {"frequency_cm-1": 112, "symmetry": "Au", "relative_intensity": null, "raman_active": false, "kinetic_energy": "O 70%, W 21%"}, {"frequency_cm-1": 113, "symmetry": "B1g", "relative_intensity": null, "raman_active": true, "kinetic_energy": "W 57%, O 32%"}, {"frequency_cm-1": 113, "symmetry": "B3g", "relative_intensity": null, "raman_active": true, "kinetic_energy": "W 54%, O 28%, Ti 18%"}, {"frequency_cm-1": 117, "symmetry": "B3u (∥ a)", "relative_intensity": 0, "raman_active": false, "kinetic_energy": "O 74%, Ti 18%"}, {"frequency_cm-1": 120, "symmetry": "B2g", "relative_intensity": null, "raman_active": true, "kinetic_energy": "O 69%, Ti 20%"}, {"frequency_cm-1": 122, "symmetry": "B1u (∥ c)", "relative_intensity": 0, "raman_active": false, "kinetic_energy": "O 79%, Ti 20%"}, {"frequency_cm-1": 128, "symmetry": "Au", "relative_intensity": null, "raman_active": false, "kinetic_energy": "W 45%, O 33%, Ti 23%"}, {"frequency_cm-1": 130, "symmetry": "B3g", "relative_intensity": null, "raman_active": true, "kinetic_energy": "O 74%, Ti 22%"}, {"frequency_cm-1": 135, "symmetry": "B2u (∥ b)", "relative_intensity": 0, "raman_active": false, "kinetic_energy": "O 79%, Ti 20%"}, {"frequency_cm-1": 137, "symmetry": "Au", "relative_intensity": null, "raman_active": false, "kinetic_energy": "O 89%"}, {"frequency_cm-1": 140, "symmetry": "B1g", "relative_intensity": null, "raman_active": true, "kinetic_energy": "O 77%, Ti 15%"}, {"frequency_cm-1": 144, "symmetry": "Ag", "relative_intensity": null, "raman_active": true, "kinetic_energy": "O 69%, W 18%"}, {"frequency_cm-1": 146, "symmetry": "B2g", "relative_intensity": null, "raman_active": true, "kinetic_energy": "O 53%, W 31%, Ti 15%"}, {"frequency_cm-1": 152, "symmetry": "B2u (∥ b)", "relative_intensity": 5, "raman_active": false, "kinetic_energy": "O 61%, W 31%"}, {"frequency_cm-1": 153, "symmetry": "B1u (∥ c)", "relative_intensity": 0, "raman_active": false, "kinetic_energy": "O 81%"}, {"frequency_cm-1": 154, "symmetry": "Ag", "relative_intensity": null, "raman_active": true, "kinetic_energy": "O 59%, W 25%, Ti 16%"}, {"frequency_cm-1": 160, "symmetry": "B1u (∥ c)", "relative_intensity": 3, "raman_active": false, "kinetic_energy": "O 79%"}, {"frequency_cm-1": 160, "symmetry": "B2g", "relative_intensity": null, "raman_active": true, "kinetic_energy": "W 52%, O 43%"}, {"frequency_cm-1": 166, "symmetry": "B3u (∥ a)", "relative_intensity": 2, "raman_active": false, "kinetic_energy": "O 81%"}, {"frequency_cm-1": 176, "symmetry": "B1g", "relative_intensity": null, "raman_active": true, "kinetic_energy": "O 71%, Ti 23%"}, {"frequency_cm-1": 183, "symmetry": "B2g", "relative_intensity": null, "raman_active": true, "kinetic_energy": "O 60%, W 25%, Ti 16%"}, {"frequency_cm-1": 187, "symmetry": "Au", "relative_intensity": null, "raman_active": false, "kinetic_energy": "O 92%"}, {"frequency_cm-1": 188, "symmetry": "B3g", "relative_intensity": null, "raman_active": true, "kinetic_energy": "O 78%"}, {"frequency_cm-1": 189, "symmetry": "B3u (∥ a)", "relative_intensity": 8, "raman_active": false, "kinetic_energy": "O 79%, W 16%"}, {"frequency_cm-1": 189, "symmetry": "B2u (∥ b)", "relative_intensity": 4, "raman_active": false, "kinetic_energy": "O 58%, W 33%"}, {"frequency_cm-1": 191, "symmetry": "B1u (∥ c)", "relative_intensity": 0, "raman_active": false, "kinetic_energy": "O 65%, W 27%"}, {"frequency_cm-1": 192, "symmetry": "B3g", "relative_intensity": null, "raman_active": true, "kinetic_energy": "O 80%"}, {"frequency_cm-1": 192, "symmetry": "Ag", "relative_intensity": null, "raman_active": true, "kinetic_energy": "O 70%, W 15%"}, {"frequency_cm-1": 196, "symmetry": "B1g", "relative_intensity": null, "raman_active": true, "kinetic_energy": "O 59%, W 23%, Ti 18%"}, {"frequency_cm-1": 198, "symmetry": "B2u (∥ b)", "relative_intensity": 1, "raman_active": false, "kinetic_energy": "O 88%"}, {"frequency_cm-1": 202, "symmetry": "B2g", "relative_intensity": null, "raman_active": true, "kinetic_energy": "O 73%, W 16%"}, {"frequency_cm-1": 203, "symmetry": "Au", "relative_intensity": null, "raman_active": false, "kinetic_energy": "O 88%"}, {"frequency_cm-1": 207, "symmetry": "B1u (∥ c)", "relative_intensity": 4, "raman_active": false, "kinetic_energy": "O 90%"}, {"frequency_cm-1": 214, "symmetry": "B1g", "relative_intensity": null, "raman_active": true, "kinetic_energy": "O 85%"}, {"frequency_cm-1": 214, "symmetry": "B3u (∥ a)", "relative_intensity": 2, "raman_active": false, "kinetic_energy": "O 76%"}, {"frequency_cm-1": 219, "symmetry": "B3u (∥ a)", "relative_intensity": 0, "raman_active": false, "kinetic_energy": "O 92%"}, {"frequency_cm-1": 220, "symmetry": "B3g", "relative_intensity": null, "raman_active": true, "kinetic_energy": "O 76%"}, {"frequency_cm-1": 220, "symmetry": "Au", "relative_intensity": null, "raman_active": false, "kinetic_energy": "O 77%"}, {"frequency_cm-1": 222, "symmetry": "B2u (∥ b)", "relative_intensity": 10, "raman_active": false, "kinetic_energy": "O 84%"}, {"frequency_cm-1": 226, "symmetry": "B1u (∥ c)", "relative_intensity": 28, "raman_active": false, "kinetic_energy": "O 77%, W 20%"}, {"frequency_cm-1": 231, "symmetry": "B3g", "relative_intensity": null, "raman_active": true, "kinetic_energy": "O 81%"}, {"frequency_cm-1": 232, "symmetry": "Ag", "relative_intensity": null, "raman_active": true, "kinetic_energy": "O 94%"}, {"frequency_cm-1": 235, "symmetry": "B3g", "relative_intensity": null, "raman_active": true, "kinetic_energy": "O 85%"}, {"frequency_cm-1": 236, "symmetry": "Au", "relative_intensity": null, "raman_active": false, "kinetic_energy": "O 82%"}, {"frequency_cm-1": 236, "symmetry": "B3u (∥ a)", "relative_intensity": 0, "raman_active": false, "kinetic_energy": "O 78%"}, {"frequency_cm-1": 240, "symmetry": "B1g", "relative_intensity": null, "raman_active": true, "kinetic_energy": "O 88%"}, {"frequency_cm-1": 243, "symmetry": "Ag", "relative_intensity": null, "raman_active": true, "kinetic_energy": "O 89%"}, {"frequency_cm-1": 246, "symmetry": "B1u (∥ c)", "relative_intensity": 0, "raman_active": false, "kinetic_energy": "O 75%, Ti 17%"}, {"frequency_cm-1": 246, "symmetry": "B3u (∥ a)", "relative_intensity": 7, "raman_active": false, "kinetic_energy": "O 77%, Ti 16%"}, {"frequency_cm-1": 249, "symmetry": "Au", "relative_intensity": null, "raman_active": false, "kinetic_energy": "O 90%"}, {"frequency_cm-1": 255, "symmetry": "B1u (∥ c)", "relative_intensity": 0, "raman_active": false, "kinetic_energy": "O 94%"}, {"frequency_cm-1": 256, "symmetry": "B2u (∥ b)", "relative_intensity": 16, "raman_active": false, "kinetic_energy": "O 76%"}, {"frequency_cm-1": 258, "symmetry": "B2g", "relative_intensity": null, "raman_active": true, "kinetic_energy": "O 90%"}, {"frequency_cm-1": 260, "symmetry": "B2u (∥ b)", "relative_intensity": 1, "raman_active": false, "kinetic_energy": "O 83%"}, {"frequency_cm-1": 261, "symmetry": "Ag", "relative_intensity": null, "raman_active": true, "kinetic_energy": "O 85%"}, {"frequency_cm-1": 263, "symmetry": "B1g", "relative_intensity": null, "raman_active": true, "kinetic_energy": "O 87%"}, {"frequency_cm-1": 266, "symmetry": "Au", "relative_intensity": null, "raman_active": false, "kinetic_energy": "O 79%"}, {"frequency_cm-1": 270, "symmetry": "B3g", "relative_intensity": null, "raman_active": true, "kinetic_energy": "O 79%"}, {"frequency_cm-1": 273, "symmetry": "B3u (∥ a)", "relative_intensity": 4, "raman_active": false, "kinetic_energy": "O 81%"}, {"frequency_cm-1": 283, "symmetry": "B2u (∥ b)", "relative_intensity": 0, "raman_active": false, "kinetic_energy": "O 90%"}, {"frequency_cm-1": 284, "symmetry": "Ag", "relative_intensity": null, "raman_active": true, "kinetic_energy": "O 84%"}, {"frequency_cm-1": 293, "symmetry": "B2g", "relative_intensity": null, "raman_active": true, "kinetic_energy": "O 89%"}, {"frequency_cm-1": 296, "symmetry": "B1g", "relative_intensity": null, "raman_active": true, "kinetic_energy": "O 60%, Ti 36%"}, {"frequency_cm-1": 305, "symmetry": "B2g", "relative_intensity": null, "raman_active": true, "kinetic_energy": "O 64%, Ti 30%"}, {"frequency_cm-1": 306, "symmetry": "B1u (∥ c)", "relative_intensity": 0, "raman_active": false, "kinetic_energy": "O 66%, Ti 28%"}, {"frequency_cm-1": 309, "symmetry": "B3u (∥ a)", "relative_intensity": 4, "raman_active": false, "kinetic_energy": "O 71%, Ti 20%"}, {"frequency_cm-1": 312, "symmetry": "B1u (∥ c)", "relative_intensity": 0, "raman_active": false, "kinetic_energy": "O 52%, Ti 37%"}, {"frequency_cm-1": 317, "symmetry": "Ag", "relative_intensity": null, "raman_active": true, "kinetic_energy": "O 72%, W 16%"}, {"frequency_cm-1": 324, "symmetry": "Au", "relative_intensity": null, "raman_active": false, "kinetic_energy": "O 72%, Ti 25%"}, {"frequency_cm-1": 326, "symmetry": "B2u (∥ b)", "relative_intensity": 3, "raman_active": false, "kinetic_energy": "O 69%, Ti 18%"}, {"frequency_cm-1": 326, "symmetry": "B3g", "relative_intensity": null, "raman_active": true, "kinetic_energy": "O 84%"}, {"frequency_cm-1": 330, "symmetry": "B1g", "relative_intensity": null, "raman_active": true, "kinetic_energy": "O 89%"}, {"frequency_cm-1": 331, "symmetry": "B3u (∥ a)", "relative_intensity": 0, "raman_active": false, "kinetic_energy": "O 77%, Ti 19%"}, {"frequency_cm-1": 333, "symmetry": "Au", "relative_intensity": null, "raman_active": false, "kinetic_energy": "O 64%, W 22%"}, {"frequency_cm-1": 340, "symmetry": "B2g", "relative_intensity": null, "raman_active": true, "kinetic_energy": "O 74%, Ti 18%"}, {"frequency_cm-1": 341, "symmetry": "B2u (∥ b)", "relative_intensity": 1, "raman_active": false, "kinetic_energy": "O 69%, Ti 21%"}, {"frequency_cm-1": 344, "symmetry": "B1u (∥ c)", "relative_intensity": 0, "raman_active": false, "kinetic_energy": "O 73%, Ti 18%"}, {"frequency_cm-1": 344, "symmetry": "Ag", "relative_intensity": null, "raman_active": true, "kinetic_energy": "O 58%, Ti 32%"}, {"frequency_cm-1": 346, "symmetry": "B1g", "relative_intensity": null, "raman_active": true, "kinetic_energy": "O 68%, Ti 30%"}, {"frequency_cm-1": 350, "symmetry": "B3g", "relative_intensity": null, "raman_active": true, "kinetic_energy": "O 62%, Ti 35%"}, {"frequency_cm-1": 352, "symmetry": "Au", "relative_intensity": null, "raman_active": false, "kinetic_energy": "O 60%, Ti 35%"}, {"frequency_cm-1": 352, "symmetry": "B3u (∥ a)", "relative_intensity": 2, "raman_active": false, "kinetic_energy": "O 80%, Ti 15%"}, {"frequency_cm-1": 353, "symmetry": "B1u (∥ c)", "relative_intensity": 0, "raman_active": false, "kinetic_energy": "O 90%"}, {"frequency_cm-1": 357, "symmetry": "B2g", "relative_intensity": null, "raman_active": true, "kinetic_energy": "O 84%"}, {"frequency_cm-1": 359, "symmetry": "B2u (∥ b)", "relative_intensity": 1, "raman_active": false, "kinetic_energy": "O 71%, Ti 26%"}, {"frequency_cm-1": 362, "symmetry": "Au", "relative_intensity": null, "raman_active": false, "kinetic_energy": "O 88%"}, {"frequency_cm-1": 367, "symmetry": "B3u (∥ a)", "relative_intensity": 0, "raman_active": false, "kinetic_energy": "Ti 65%, O 29%"}, {"frequency_cm-1": 369, "symmetry": "B1u (∥ c)", "relative_intensity": 2, "raman_active": false, "kinetic_energy": "Ti 59%, O 36%"}, {"frequency_cm-1": 369, "symmetry": "B2g", "relative_intensity": null, "raman_active": true, "kinetic_energy": "O 72%, Ti 25%"}, {"frequency_cm-1": 371, "symmetry": "B2u (∥ b)", "relative_intensity": 0, "raman_active": false, "kinetic_energy": "O 78%, Ti 21%"}, {"frequency_cm-1": 371, "symmetry": "Ag", "relative_intensity": null, "raman_active": true, "kinetic_energy": "O 66%, Ti 33%"}, {"frequency_cm-1": 371, "symmetry": "B3g", "relative_intensity": null, "raman_active": true, "kinetic_energy": "O 80%, Ti 18%"}, {"frequency_cm-1": 372, "symmetry": "B1g", "relative_intensity": null, "raman_active": true, "kinetic_energy": "O 70%, Ti 26%"}, {"frequency_cm-1": 374, "symmetry": "B2g", "relative_intensity": null, "raman_active": true, "kinetic_energy": "O 82%, Ti 16%"}, {"frequency_cm-1": 381, "symmetry": "Ag", "relative_intensity": null, "raman_active": true, "kinetic_energy": "O 80%, Ti 17%"}, {"frequency_cm-1": 383, "symmetry": "B3g", "relative_intensity": null, "raman_active": true, "kinetic_energy": "Ti 53%, O 37%"}, {"frequency_cm-1": 383, "symmetry": "B1g", "relative_intensity": null, "raman_active": true, "kinetic_energy": "O 54%, Ti 36%"}, {"frequency_cm-1": 384, "symmetry": "B2g", "relative_intensity": null, "raman_active": true, "kinetic_energy": "O 53%, Ti 44%"}, {"frequency_cm-1": 397, "symmetry": "Ag", "relative_intensity": null, "raman_active": true, "kinetic_energy": "O 76%, Ti 20%"}, {"frequency_cm-1": 407, "symmetry": "B2u (∥ b)", "relative_intensity": 0, "raman_active": false, "kinetic_energy": "O 65%, Ti 31%"}, {"frequency_cm-1": 409, "symmetry": "B1u (∥ c)", "relative_intensity": 1, "raman_active": false, "kinetic_energy": "O 55%, Ti 37%"}, {"frequency_cm-1": 410, "symmetry": "B3u (∥ a)", "relative_intensity": 0, "raman_active": false, "kinetic_energy": "O 59%, Ti 33%"}, {"frequency_cm-1": 410, "symmetry": "B3g", "relative_intensity": null, "raman_active": true, "kinetic_energy": "O 70%, Ti 22%"}, {"frequency_cm-1": 411, "symmetry": "Ag", "relative_intensity": null, "raman_active": true, "kinetic_energy": "O 78%"}, {"frequency_cm-1": 412, "symmetry": "B1g", "relative_intensity": null, "raman_active": true, "kinetic_energy": "O 54%, Ti 38%"}, {"frequency_cm-1": 417, "symmetry": "B2g", "relative_intensity": null, "raman_active": true, "kinetic_energy": "O 81%, Ti 15%"}, {"frequency_cm-1": 422, "symmetry": "B3g", "relative_intensity": null, "raman_active": true, "kinetic_energy": "O 53%, Ti 38%"}, {"frequency_cm-1": 423, "symmetry": "Au", "relative_intensity": null, "raman_active": false, "kinetic_energy": "O 68%, Ti 25%"}, {"frequency_cm-1": 424, "symmetry": "Au", "relative_intensity": null, "raman_active": false, "kinetic_energy": "O 77%, Ti 17%"}, {"frequency_cm-1": 424, "symmetry": "B2u (∥ b)", "relative_intensity": 6, "raman_active": false, "kinetic_energy": "O 65%, Ti 27%"}, {"frequency_cm-1": 428, "symmetry": "B1u (∥ c)", "relative_intensity": 10, "raman_active": false, "kinetic_energy": "O 70%, Ti 23%"}, {"frequency_cm-1": 430, "symmetry": "B1g", "relative_intensity": null, "raman_active": true, "kinetic_energy": "O 57%, Ti 37%"}, {"frequency_cm-1": 430, "symmetry": "B3u (∥ a)", "relative_intensity": 0, "raman_active": false, "kinetic_energy": "O 63%, Ti 29%"}, {"frequency_cm-1": 436, "symmetry": "B2u (∥ b)", "relative_intensity": 0, "raman_active": false, "kinetic_energy": "O 57%, Ti 42%"}, {"frequency_cm-1": 437, "symmetry": "Au", "relative_intensity": null, "raman_active": false, "kinetic_energy": "O 50%, Ti 44%"}, {"frequency_cm-1": 439, "symmetry": "Ag", "relative_intensity": null, "raman_active": true, "kinetic_energy": "O 80%"}, {"frequency_cm-1": 441, "symmetry": "B2g", "relative_intensity": null, "raman_active": true, "kinetic_energy": "O 69%, Ti 25%"}, {"frequency_cm-1": 452, "symmetry": "B1g", "relative_intensity": null, "raman_active": true, "kinetic_energy": "O 66%, Ti 30%"}, {"frequency_cm-1": 453, "symmetry": "B3g", "relative_intensity": null, "raman_active": true, "kinetic_energy": "O 61%, Ti 37%"}, {"frequency_cm-1": 455, "symmetry": "B3u (∥ a)", "relative_intensity": 3, "raman_active": false, "kinetic_energy": "O 59%, Ti 40%"}, {"frequency_cm-1": 455, "symmetry": "B1u (∥ c)", "relative_intensity": 5, "raman_active": false, "kinetic_energy": "O 58%, Ti 34%"}, {"frequency_cm-1": 465, "symmetry": "Ag", "relative_intensity": null, "raman_active": true, "kinetic_energy": "Ti 49%, O 41%"}, {"frequency_cm-1": 469, "symmetry": "B2g", "relative_intensity": null, "raman_active": true, "kinetic_energy": "O 57%, Ti 34%"}, {"frequency_cm-1": 471, "symmetry": "B1u (∥ c)", "relative_intensity": 0, "raman_active": false, "kinetic_energy": "O 61%, Ti 37%"}, {"frequency_cm-1": 477, "symmetry": "B3u (∥ a)", "relative_intensity": 1, "raman_active": false, "kinetic_energy": "O 67%, Ti 26%"}, {"frequency_cm-1": 478, "symmetry": "B1g", "relative_intensity": null, "raman_active": true, "kinetic_energy": "O 63%, Ti 32%"}, {"frequency_cm-1": 483, "symmetry": "B2u (∥ b)", "relative_intensity": 1, "raman_active": false, "kinetic_energy": "O 64%, Ti 27%"}, {"frequency_cm-1": 491, "symmetry": "Au", "relative_intensity": null, "raman_active": false, "kinetic_energy": "O 56%, Ti 38%"}, {"frequency_cm-1": 493, "symmetry": "B3g", "relative_intensity": null, "raman_active": true, "kinetic_energy": "O 67%, Ti 27%"}, {"frequency_cm-1": 604, "symmetry": "B1u (∥ c)", "relative_intensity": 77, "raman_active": false, "kinetic_energy": "O 77%, Ti 22%", "motion": "stretches Ti–O and W–O"}, {"frequency_cm-1": 609, "symmetry": "B2u (∥ b)", "relative_intensity": 100, "raman_active": false, "kinetic_energy": "O 74%, Ti 25%", "motion": "stretches Ti–O"}, {"frequency_cm-1": 609, "symmetry": "Ag", "relative_intensity": null, "raman_active": true, "kinetic_energy": "O 76%, Ti 23%", "motion": "stretches Ti–O"}, {"frequency_cm-1": 610, "symmetry": "Au", "relative_intensity": null, "raman_active": false, "kinetic_energy": "O 72%, Ti 27%", "motion": "stretches Ti–O"}, {"frequency_cm-1": 610, "symmetry": "B1g", "relative_intensity": null, "raman_active": true, "kinetic_energy": "O 76%, Ti 23%", "motion": "stretches Ti–O"}, {"frequency_cm-1": 611, "symmetry": "B3g", "relative_intensity": null, "raman_active": true, "kinetic_energy": "O 73%, Ti 26%", "motion": "stretches Ti–O"}, {"frequency_cm-1": 611, "symmetry": "B3u (∥ a)", "relative_intensity": 23, "raman_active": false, "kinetic_energy": "O 73%, Ti 26%", "motion": "stretches Ti–O"}, {"frequency_cm-1": 615, "symmetry": "B1g", "relative_intensity": null, "raman_active": true, "kinetic_energy": "O 71%, Ti 28%", "motion": "stretches Ti–O"}, {"frequency_cm-1": 619, "symmetry": "B1u (∥ c)", "relative_intensity": 17, "raman_active": false, "kinetic_energy": "O 76%, Ti 23%", "motion": "stretches Ti–O"}, {"frequency_cm-1": 619, "symmetry": "B2g", "relative_intensity": null, "raman_active": true, "kinetic_energy": "O 70%, Ti 28%", "motion": "stretches Ti–O"}, {"frequency_cm-1": 620, "symmetry": "Ag", "relative_intensity": null, "raman_active": true, "kinetic_energy": "O 85%", "motion": "stretches Ti–O and W–O"}, {"frequency_cm-1": 625, "symmetry": "Au", "relative_intensity": null, "raman_active": false, "kinetic_energy": "O 84%, Ti 15%", "motion": "stretches Ti–O and W–O"}, {"frequency_cm-1": 627, "symmetry": "B3g", "relative_intensity": null, "raman_active": true, "kinetic_energy": "O 75%, Ti 24%", "motion": "stretches Ti–O"}, {"frequency_cm-1": 632, "symmetry": "B3u (∥ a)", "relative_intensity": 52, "raman_active": false, "kinetic_energy": "O 79%, Ti 21%", "motion": "stretches Ti–O"}, {"frequency_cm-1": 637, "symmetry": "B3g", "relative_intensity": null, "raman_active": true, "kinetic_energy": "O 83%, Ti 17%", "motion": "stretches Ti–O and W–O"}, {"frequency_cm-1": 642, "symmetry": "B2g", "relative_intensity": null, "raman_active": true, "kinetic_energy": "O 82%, Ti 17%", "motion": "stretches Ti–O and W–O"}, {"frequency_cm-1": 642, "symmetry": "B2u (∥ b)", "relative_intensity": 5, "raman_active": false, "kinetic_energy": "O 82%, Ti 18%", "motion": "stretches Ti–O"}, {"frequency_cm-1": 643, "symmetry": "B1u (∥ c)", "relative_intensity": 4, "raman_active": false, "kinetic_energy": "O 83%, Ti 17%", "motion": "stretches Ti–O and W–O"}, {"frequency_cm-1": 643, "symmetry": "B1g", "relative_intensity": null, "raman_active": true, "kinetic_energy": "O 85%", "motion": "stretches Ti–O and W–O"}, {"frequency_cm-1": 645, "symmetry": "Ag", "relative_intensity": null, "raman_active": true, "kinetic_energy": "O 81%, Ti 18%", "motion": "stretches Ti–O"}, {"frequency_cm-1": 645, "symmetry": "B3u (∥ a)", "relative_intensity": 2, "raman_active": false, "kinetic_energy": "O 80%, Ti 19%", "motion": "stretches Ti–O and W–O"}, {"frequency_cm-1": 652, "symmetry": "B3u (∥ a)", "relative_intensity": 25, "raman_active": false, "kinetic_energy": "O 75%, Ti 24%", "motion": "stretches Ti–O"}, {"frequency_cm-1": 668, "symmetry": "B2g", "relative_intensity": null, "raman_active": true, "kinetic_energy": "O 74%, Ti 25%", "motion": "stretches Ti–O"}, {"frequency_cm-1": 668, "symmetry": "B3g", "relative_intensity": null, "raman_active": true, "kinetic_energy": "O 75%, Ti 23%", "motion": "stretches Ti–O"}, {"frequency_cm-1": 669, "symmetry": "B1u (∥ c)", "relative_intensity": 0, "raman_active": false, "kinetic_energy": "O 81%, Ti 17%", "motion": "stretches Ti–O and W–O"}, {"frequency_cm-1": 673, "symmetry": "Ag", "relative_intensity": null, "raman_active": true, "kinetic_energy": "O 71%, Ti 27%", "motion": "stretches Ti–O"}, {"frequency_cm-1": 677, "symmetry": "B1g", "relative_intensity": null, "raman_active": true, "kinetic_energy": "O 76%, Ti 23%", "motion": "stretches Ti–O"}, {"frequency_cm-1": 678, "symmetry": "Au", "relative_intensity": null, "raman_active": false, "kinetic_energy": "O 74%, Ti 25%", "motion": "stretches Ti–O"}, {"frequency_cm-1": 679, "symmetry": "B2u (∥ b)", "relative_intensity": 2, "raman_active": false, "kinetic_energy": "O 77%, Ti 21%", "motion": "stretches Ti–O and W–O"}, {"frequency_cm-1": 925, "symmetry": "B3g", "relative_intensity": null, "raman_active": true, "kinetic_energy": "O 95%", "motion": "stretches W–O and Ti–O"}, {"frequency_cm-1": 928, "symmetry": "Au", "relative_intensity": null, "raman_active": false, "kinetic_energy": "O 96%", "motion": "stretches W–O and Ti–O"}, {"frequency_cm-1": 928, "symmetry": "B2g", "relative_intensity": null, "raman_active": true, "kinetic_energy": "O 92%", "motion": "stretches W–O and Ti–O"}, {"frequency_cm-1": 931, "symmetry": "B1g", "relative_intensity": null, "raman_active": true, "kinetic_energy": "O 98%", "motion": "stretches W–O and Ti–O"}, {"frequency_cm-1": 933, "symmetry": "B2u (∥ b)", "relative_intensity": 0, "raman_active": false, "kinetic_energy": "O 99%", "motion": "stretches W–O and Ti–O"}, {"frequency_cm-1": 935, "symmetry": "Ag", "relative_intensity": null, "raman_active": true, "kinetic_energy": "O 97%", "motion": "stretches W–O and Ti–O"}, {"frequency_cm-1": 936, "symmetry": "Au", "relative_intensity": null, "raman_active": false, "kinetic_energy": "O 99%", "motion": "stretches W–O and Ti–O"}, {"frequency_cm-1": 940, "symmetry": "B3u (∥ a)", "relative_intensity": 0, "raman_active": false, "kinetic_energy": "O 98%", "motion": "stretches W–O and Ti–O"}, {"frequency_cm-1": 941, "symmetry": "B2u (∥ b)", "relative_intensity": 0, "raman_active": false, "kinetic_energy": "O 96%", "motion": "stretches W–O and Ti–O"}, {"frequency_cm-1": 943, "symmetry": "B2g", "relative_intensity": null, "raman_active": true, "kinetic_energy": "O 96%", "motion": "stretches W–O and Ti–O"}, {"frequency_cm-1": 952, "symmetry": "B1u (∥ c)", "relative_intensity": 0, "raman_active": false, "kinetic_energy": "O 96%", "motion": "stretches W–O and Ti–O"}, {"frequency_cm-1": 1020, "symmetry": "Ag", "relative_intensity": null, "raman_active": true, "kinetic_energy": "O 100%", "motion": "stretches W–O and Ti–O"}, {"frequency_cm-1": 1023, "symmetry": "B2g", "relative_intensity": null, "raman_active": true, "kinetic_energy": "O 95%", "motion": "stretches W–O and Ti–O"}, {"frequency_cm-1": 1028, "symmetry": "B3u (∥ a)", "relative_intensity": 1, "raman_active": false, "kinetic_energy": "O 90%", "motion": "stretches Ti–O and W–O"}, {"frequency_cm-1": 1035, "symmetry": "B3g", "relative_intensity": null, "raman_active": true, "kinetic_energy": "O 91%", "motion": "stretches Ti–O and W–O"}, {"frequency_cm-1": 1035, "symmetry": "B1g", "relative_intensity": null, "raman_active": true, "kinetic_energy": "O 89%", "motion": "stretches Ti–O and W–O"}, {"frequency_cm-1": 1036, "symmetry": "Au", "relative_intensity": null, "raman_active": false, "kinetic_energy": "O 91%", "motion": "stretches Ti–O and W–O"}, {"frequency_cm-1": 1040, "symmetry": "B2u (∥ b)", "relative_intensity": 0, "raman_active": false, "kinetic_energy": "O 89%", "motion": "stretches Ti–O and W–O"}, {"frequency_cm-1": 1041, "symmetry": "B1u (∥ c)", "relative_intensity": 0, "raman_active": false, "kinetic_energy": "O 88%", "motion": "stretches Ti–O and W–O"}]}, "structure": {"cell": {"a": 12.956, "b": 9.249, "c": 9.326}, "sites": [["Ti", "4c", 0, 0.025, 0.25], ["Ti", "8d", 0.1411, 0.3925, 0.615], ["W", "8d", 0.1208, 0.2481, 0.9677], ["O", "8d", 0.0219, 0.3146, 0.5668], ["O", "8d", 0.0676, 0.1383, 0.1222], ["O", "8d", 0.0915, 0.0895, 0.8415], ["O", "8d", 0.1373, 0.4132, 0.0842], ["O", "8d", 0.1628, 0.3559, 0.8034], ["O", "8d", 0.2459, 0.3146, 0.5052]], "relaxed_in": "r²SCAN", "starting_structure": "a calculated one from the Alexandria database"}, "ground_state": {"method": "r²SCAN", "program": "dft", "energy_above_hull_meV_per_atom": 106, "magnetic_order": "none"}, "notes_on_the_results": {"notes": ["The Born charges, as means over directions and each element's atoms, are 5.37 for Ti, 9.97 for W and −3.00 for O. A line's dipole needn't follow from the mean Born charges, since their principal values run from 3.84 to 6.37 for Ti and from −7.54 to −0.96 for O."]}, "run_times": {"this_property": ["r²SCAN DFPT Γ-point phonons, permittivity and Born charges with their ground state (68 atoms, 3×3×3 k-mesh, further k-points of its own for the field's response): 24 min on 16 vCPUs (Intel Xeon)."]}}